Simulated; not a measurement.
{"material": "amorphous Sc₁O₁.₀₉N₀.₂₇ on Si", "family": "amorphous insulators on silicon, germanium and other cubic channels", "design": {"channel": "Si", "host": "Sc", "guest": null, "share": 0.4, "nitrogen": 0.2}, "what": "one periodic stack of amorphous Sc₁O₁.₀₉N₀.₂₇ and Si(001), with two interfaces", "formula": "Sc51N17O67Si88", "method": "A stack is periodic, with two abrupt interfaces on Si(001), and has no native oxide, interlayer, hydrogen or fixed charge. The insulator has just enough extra anions to take the electrons of the faces' cut bonds. The insulator was melted and quenched between the faces by the learned potential PET-MAD, with every mass set to 25 u, under restraints that keep the channel whole, its back bonds free of anions, the anions apart and the film unpolarised. Then r²SCAN relaxed it for up to about eight steps at one k-point, with the channel's inner planes held, and lined up the two sides by the potentials at their atoms. The insulator's edges are medians over 6 cells of the glass alone, which PET-MAD quenched and r²SCAN relaxed. They are from PBE0 with 1/ε∞ of exact exchange, in one snapshot of PET-MAD's zero-point and 300 K vibrations. The channel's edges are HSE06's at r²SCAN's lattice, with the valence edge raised as spin–orbit coupling raises r²SCAN's. The code is our DFT code, but for the channel's lattice and spin–orbit shift and the glass's ε∞, which are VASP's.", "check_against_measurements": {"summary": "This method failed its check, against internal photoemission from one group on 12 channels and photoemission from seven groups on silicon. Between channels, a change in the insulator's conduction edge over the channel's valence edge was 0.68 eV off (root mean square), where 0.5 was allowed and predicting no change gives 0.70. A change of insulator was 0.69 eV off for electrons, against 0.64, and 0.87 for holes, against 0.92. Without silica, both were about twice as far off as predicting no change. Against internal photoemission, the conduction edges of insulators other than silica lay 0.5 eV too low on silicon, on average, and 0.5 eV too high on germanium. Barriers for holes were 0.7 eV too high on average, and Al₂O₃'s and HfO₂'s on silicon 0.9 to 2.3 eV too high. Nine of the alloy channels weren't compared, SiGe among them. The channel's gap, which the barrier for electrons subtracts, is unchecked, as are the density, the permittivity and the bonds.", "properties": {}}, "caveats": ["The potential feels no long-range field, and it sets where the ions near the interface end up, and so the interface's dipole. Melting eight pairs again in r²SCAN moved their mean barriers by up to 0.7 eV, and the standard errors leave that out.", "A stack has a gap if r²SCAN gives it over 0.3 eV at its one k-point. The others are averaged in, and the mean is unsound if they are the majority.", "By our own rule, a cell is partly crystallised if its cations' strongest Bragg peak is over half a perfect crystal's. Glassy ones have 0.15 to 0.4 of it, and some lie between.", "The hybrid's gaps of these glasses can miss those of real films by about 2 eV either way. Silica's is 9.9 eV against a measured 8.9 (Afanas'ev and Stesmans, 2000)."], "against_photoemission": "This very pair wasn't compared. In the check's Sc₂O₃ on Si, the insulator's conduction edge over the channel's valence edge is 0.33 eV below one group's measured value, and the barrier for holes is 0.51 eV above what follows from that group's gap of the insulator. Nitrogen moves the valence edge, and this design may miss by another amount.", "this_stack": {"electron_barrier_ev": 0.745, "hole_barrier_ev": 2.396, "r2scan_gap_at_one_k_point_ev": 1.09}, "mean_of_all_stacks": {"electron_barrier_ev": 1.102, "hole_barrier_ev": 2.039, "percent_with_a_gap": 90.0}, "partly_crystallised": false, "strongest_bragg_peak_of_the_cations": 0.229, "mean_atom_of_the_channel_faces": {"bonds_to_insulator_anions": 2.0, "bonds_to_insulator_cations": 0.188, "bonds_along_the_face": 0.0, "share_with_under_four_bonds": 0.0}, "largest_force_left_ev_angstrom": 0.07, "quench_ps": 13.8, "structure_from_learned_potential": {"lattice_angstrom": [[10.88, 0.0, 0.0], [0.0, 10.88, 0.0], [0.0, 0.0, 31.125]], "sites_fractional": [["Si", 0.0313, 0.0263, 0.4339], ["Si", 0.2117, 0.2526, 0.4411], ["Si", 0.9545, 0.4948, 0.439], ["Si", 0.2752, 0.7661, 0.441], ["Si", 0.4836, 0.9536, 0.4467], ["Si", 0.7776, 0.2595, 0.4346], ["Si", 0.5346, 0.5153, 0.4402], ["Si", 0.7327, 0.7314, 0.4406], ["Si", 0.1134, 0.3894, 0.3945], ["Si", 0.3765, 0.1272, 0.4047], ["Si", 0.1426, 0.8799, 0.394], ["Si", 0.3814, 0.6212, 0.3972], ["Si", 0.6298, 0.3722, 0.394], ["Si", 0.8834, 0.1234, 0.39], ["Si", 0.622, 0.8719, 0.3946], ["Si", 0.8669, 0.6335, 0.3913], ["Si", 0.003, 0.2558, 0.3485], ["Si", 0.2601, 0.0096, 0.3514], ["Si", 0.0056, 0.755, 0.3512], ["Si", 0.252, 0.5029, 0.3515], ["Si", 0.4975, 0.2462, 0.3536], ["Si", 0.7488, 0.9975, 0.3502], ["Si", 0.4991, 0.7471, 0.3504], ["Si", 0.7493, 0.4997, 0.3488], ["Si", 0.125, 0.125, 0.3059], ["Si", 0.375, 0.375, 0.3059], ["Si", 0.125, 0.625, 0.3059], ["Si", 0.375, 0.875, 0.3059], ["Si", 0.625, 0.125, 0.3059], ["Si", 0.875, 0.375, 0.3059], ["Si", 0.625, 0.625, 0.3059], ["Si", 0.875, 0.875, 0.3059], ["Si", 0.0, 0.0, 0.2622], ["Si", 0.25, 0.25, 0.2622], ["Si", 0.0, 0.5, 0.2622], ["Si", 0.25, 0.75, 0.2622], ["Si", 0.5, 0.0, 0.2622], ["Si", 0.75, 0.25, 0.2622], ["Si", 0.5, 0.5, 0.2622], ["Si", 0.75, 0.75, 0.2622], ["Si", 0.125, 0.375, 0.2185], ["Si", 0.375, 0.125, 0.2185], ["Si", 0.125, 0.875, 0.2185], ["Si", 0.375, 0.625, 0.2185], ["Si", 0.625, 0.375, 0.2185], ["Si", 0.875, 0.125, 0.2185], ["Si", 0.625, 0.875, 0.2185], ["Si", 0.875, 0.625, 0.2185], ["Si", 0.0, 0.25, 0.1748], ["Si", 0.25, 0.0, 0.1748], ["Si", 0.0, 0.75, 0.1748], ["Si", 0.25, 0.5, 0.1748], ["Si", 0.5, 0.25, 0.1748], ["Si", 0.75, 0.0, 0.1748], ["Si", 0.5, 0.75, 0.1748], ["Si", 0.75, 0.5, 0.1748], ["Si", 0.125, 0.125, 0.1311], ["Si", 0.375, 0.375, 0.1311], ["Si", 0.125, 0.625, 0.1311], ["Si", 0.375, 0.875, 0.1311], ["Si", 0.625, 0.125, 0.1311], ["Si", 0.875, 0.375, 0.1311], ["Si", 0.625, 0.625, 0.1311], ["Si", 0.875, 0.875, 0.1311], ["Si", 0.9949, 0.0026, 0.0853], ["Si", 0.2489, 0.2506, 0.0859], ["Si", 0.0011, 0.4987, 0.0872], ["Si", 0.2488, 0.7487, 0.0885], ["Si", 0.5034, 0.9981, 0.0874], ["Si", 0.7457, 0.2531, 0.0843], ["Si", 0.5042, 0.4932, 0.0867], ["Si", 0.753, 0.7492, 0.0856], ["Si", 0.1261, 0.3796, 0.0413], ["Si", 0.3732, 0.119, 0.0444], ["Si", 0.1171, 0.8666, 0.0444], ["Si", 0.3788, 0.6223, 0.0473], ["Si", 0.6123, 0.3688, 0.0363], ["Si", 0.8733, 0.131, 0.0393], ["Si", 0.6327, 0.8788, 0.042], ["Si", 0.8753, 0.6175, 0.0414], ["Si", 0.9845, 0.2765, 0.9957], ["Si", 0.2711, 0.9631, 0.006], ["Si", 0.0254, 0.7157, 0.9985], ["Si", 0.2433, 0.5241, 0.0002], ["Si", 0.4951, 0.215, 0.9909], ["Si", 0.7251, 0.0296, 0.9952], ["Si", 0.4877, 0.7597, 0.0045], ["Si", 0.7637, 0.4807, 0.996], ["O", 0.3703, 0.7456, 0.5672], ["O", 0.2125, 0.3377, 0.4854], ["O", 0.832, 0.657, 0.5784], ["N", 0.3719, 0.8549, 0.9909], ["O", 0.5939, 0.2207, 0.5611], ["N", 0.7986, 0.7834, 0.4896], ["Sc", 0.7258, 0.7837, 0.6108], ["O", 0.7996, 0.184, 0.6143], ["O", 0.7074, 0.7391, 0.7499], ["O", 0.4872, 0.9584, 0.9045], ["O", 0.7345, 0.9173, 0.8132], ["Sc", 0.5898, 0.4052, 0.8272], ["O", 0.2577, 0.8986, 0.6347], ["O", 0.8094, 0.9404, 0.6291], ["O", 0.7445, 0.4221, 0.5471], ["O", 0.2561, 0.2114, 0.5866], ["O", 0.4291, 0.4862, 0.808], ["O", 0.5872, 0.0846, 0.8435], ["Sc", 0.1947, 0.7999, 0.5832], ["Sc", 0.7687, 0.9806, 0.488], ["O", 0.1185, 0.6906, 0.6335], ["Sc", 0.2034, 0.1736, 0.6786], ["O", 0.5252, 0.7057, 0.9562], ["O", 0.0341, 0.0965, 0.6424], ["N", 0.6396, 0.6175, 0.4616], ["N", 0.1652, 0.8969, 0.7979], ["O", 0.7349, 0.2086, 0.8918], ["N", 0.4732, 0.8334, 0.7932], ["O", 0.8675, 0.3705, 0.9775], ["Sc", 0.0446, 0.3548, 0.7311], ["Sc", 0.1148, 0.8383, 0.6784], ["O", 0.954, 0.8089, 0.8671], ["Sc", 0.453, 0.5915, 0.6013], ["O", 0.9766, 0.2084, 0.5587], ["Sc", 0.5317, 0.6386, 0.7873], ["Sc", 0.0903, 0.7001, 0.892], ["O", 0.1815, 0.6376, 0.8292], ["Sc", 0.0025, 0.7825, 0.5024], ["O", 0.7567, 0.6659, 0.6644], ["O", 0.9923, 0.9507, 0.7152], ["Sc", 0.4346, 0.223, 0.5996], ["Sc", 0.4457, 0.891, 0.6351], ["O", 0.8962, 0.2369, 0.6973], ["O", 0.7935, 0.9648, 0.954], ["Sc", 0.3028, 0.7844, 0.8332], ["O", 0.5878, 0.6059, 0.5542], ["Sc", 0.4767, 0.4231, 0.6865], ["N", 0.3785, 0.2682, 0.6619], ["Sc", 0.5533, 0.406, 0.5363], ["O", 0.0134, 0.6831, 0.7093], ["Sc", 0.1405, 0.5366, 0.5086], ["O", 0.4139, 0.411, 0.5774], ["Sc", 0.7942, 0.2403, 0.5441], ["O", 0.5811, 0.4762, 0.6387], ["Sc", 0.7689, 0.1246, 0.8331], ["O", 0.5789, 0.9654, 0.4883], ["Sc", 0.0545, 0.2608, 0.8524], ["O", 0.1186, 0.1365, 0.4554], ["O", 0.7039, 0.7659, 0.882], ["O", 0.9147, 0.3952, 0.8699], ["O", 0.7393, 0.296, 0.8013], ["N", 0.9622, 0.5646, 0.4885], ["Sc", 0.5622, 0.1264, 0.9093], ["O", 0.5947, 0.888, 0.5769], ["Sc", 0.8725, 0.053, 0.6815], ["O", 0.5555, 0.4336, 0.8899], ["Sc", 0.0891, 0.9641, 0.8565], ["Sc", 0.3557, 0.8925, 0.7404], ["O", 0.3258, 0.0603, 0.7126], ["O", 0.9614, 0.9583, 0.4736], ["O", 0.9749, 0.7408, 0.9491], ["Sc", 0.7721, 0.5999, 0.5157], ["Sc", 0.738, 0.5118, 0.6101], ["O", 0.7268, 0.5277, 0.9468], ["Sc", 0.8723, 0.4587, 0.8075], ["O", 0.2161, 0.0119, 0.9605], ["O", 0.9266, 0.6425, 0.7905], ["N", 0.212, 0.8262, 0.8892], ["O", 0.1745, 0.7055, 0.474], ["Sc", 0.7477, 0.2687, 0.7354], ["O", 0.5755, 0.2899, 0.7181], ["Sc", 0.8501, 0.6258, 0.7225], ["Sc", 0.0143, 0.574, 0.5967], ["Sc", 0.6421, 0.9173, 0.7536], ["O", 0.336, 0.5348, 0.652], ["O", 0.8717, 0.3702, 0.4489], ["O", 0.7242, 0.0743, 0.7274], ["Sc", 0.7971, 0.7412, 0.8211], ["O", 0.0581, 0.9075, 0.5573], ["Sc", 0.8389, 0.8286, 0.9194], ["Sc", 0.4848, 0.1339, 0.6935], ["O", 0.175, 0.5112, 0.7481], ["Sc", 0.193, 0.5875, 0.6898], ["O", 0.7531, 0.1857, 0.48], ["O", 0.5399, 0.7295, 0.6333], ["Sc", 0.5934, 0.6242, 0.9027], ["N", 0.3876, 0.8445, 0.4686], ["O", 0.797, 0.0381, 0.5463], ["O", 0.8599, 0.4434, 0.7407], ["Sc", 0.379, 0.8293, 0.9256], ["O", 0.896, 0.4538, 0.6277], ["N", 0.4147, 0.2346, 0.941], ["Sc", 0.2196, 0.1682, 0.9339], ["O", 0.0903, 0.6766, 0.5489], ["O", 0.0566, 0.2417, 0.9518], ["O", 0.4818, 0.4337, 0.4802], ["Sc", 0.9599, 0.283, 0.6352], ["Sc", 0.2338, 0.4667, 0.8101], ["O", 0.5127, 0.573, 0.7273], ["O", 0.1664, 0.1224, 0.8768], ["Sc", 0.5096, 0.7934, 0.5259], ["Sc", 0.5892, 0.7072, 0.6939], ["O", 0.2342, 0.3694, 0.8664], ["Sc", 0.5679, 0.8978, 0.8495], ["O", 0.4533, 0.7191, 0.8726], ["N", 0.1254, 0.4373, 0.5684], ["N", 0.5191, 0.8902, 0.7012], ["Sc", 0.9551, 0.0339, 0.5852], ["O", 0.3082, 0.4858, 0.9554], ["O", 0.1371, 0.6226, 0.9829], ["N", 0.9666, 0.1001, 0.8238], ["O", 0.5116, 0.0703, 0.6313], ["N", 0.1196, 0.36, 0.6682], ["Sc", 0.6693, 0.0599, 0.5946], ["Sc", 0.3768, 0.3954, 0.9081], ["Sc", 0.0607, 0.0416, 0.7675], ["Sc", 0.1428, 0.2673, 0.5414], ["N", 0.6155, 0.1244, 0.975], ["O", 0.0524, 0.3741, 0.8007], ["N", 0.2362, 0.7593, 0.7191], ["Sc", 0.1045, 0.7125, 0.7689], ["Sc", 0.7904, 0.3666, 0.9129], ["O", 0.1264, 0.1914, 0.7377], ["Sc", 0.2471, 0.3906, 0.6198], ["N", 0.6872, 0.5629, 0.8222]]}, "structure_after_r2scan": {"lattice_angstrom": [[10.88, 0.0, 0.0], [0.0, 10.88, 0.0], [0.0, 0.0, 31.125]], "sites_fractional": [["Si", 0.0314, 0.0281, 0.4338], ["Si", 0.2112, 0.2539, 0.4403], ["Si", 0.9549, 0.493, 0.438], ["Si", 0.2765, 0.7685, 0.4403], ["Si", 0.4837, 0.9566, 0.4464], ["Si", 0.7786, 0.2606, 0.4326], ["Si", 0.5342, 0.5175, 0.4392], ["Si", 0.7315, 0.7331, 0.4397], ["Si", 0.1143, 0.3899, 0.394], ["Si", 0.3765, 0.1292, 0.4055], ["Si", 0.1427, 0.8817, 0.394], ["Si", 0.3809, 0.6223, 0.3971], ["Si", 0.6296, 0.374, 0.3936], ["Si", 0.8843, 0.1235, 0.3893], ["Si", 0.6214, 0.8752, 0.3947], ["Si", 0.8667, 0.6337, 0.3913], ["Si", 0.0036, 0.2565, 0.3479], ["Si", 0.2604, 0.0107, 0.3513], ["Si", 0.006, 0.7553, 0.3511], ["Si", 0.2528, 0.5034, 0.3509], ["Si", 0.4979, 0.2468, 0.3531], ["Si", 0.7491, 0.9979, 0.3498], ["Si", 0.4992, 0.7476, 0.3502], ["Si", 0.7497, 0.5002, 0.3484], ["Si", 0.125, 0.125, 0.3059], ["Si", 0.375, 0.375, 0.3059], ["Si", 0.125, 0.625, 0.3059], ["Si", 0.375, 0.875, 0.3059], ["Si", 0.625, 0.125, 0.3059], ["Si", 0.875, 0.375, 0.3059], ["Si", 0.625, 0.625, 0.3059], ["Si", 0.875, 0.875, 0.3059], ["Si", 0.0, 0.0, 0.2622], ["Si", 0.25, 0.25, 0.2622], ["Si", 0.0, 0.5, 0.2622], ["Si", 0.25, 0.75, 0.2622], ["Si", 0.5, 0.0, 0.2622], ["Si", 0.75, 0.25, 0.2622], ["Si", 0.5, 0.5, 0.2622], ["Si", 0.75, 0.75, 0.2622], ["Si", 0.125, 0.375, 0.2185], ["Si", 0.375, 0.125, 0.2185], ["Si", 0.125, 0.875, 0.2185], ["Si", 0.375, 0.625, 0.2185], ["Si", 0.625, 0.375, 0.2185], ["Si", 0.875, 0.125, 0.2185], ["Si", 0.625, 0.875, 0.2185], ["Si", 0.875, 0.625, 0.2185], ["Si", 0.0, 0.25, 0.1748], ["Si", 0.25, 0.0, 0.1748], ["Si", 0.0, 0.75, 0.1748], ["Si", 0.25, 0.5, 0.1748], ["Si", 0.5, 0.25, 0.1748], ["Si", 0.75, 0.0, 0.1748], ["Si", 0.5, 0.75, 0.1748], ["Si", 0.75, 0.5, 0.1748], ["Si", 0.125, 0.125, 0.1311], ["Si", 0.375, 0.375, 0.1311], ["Si", 0.125, 0.625, 0.1311], ["Si", 0.375, 0.875, 0.1311], ["Si", 0.625, 0.125, 0.1311], ["Si", 0.875, 0.375, 0.1311], ["Si", 0.625, 0.625, 0.1311], ["Si", 0.875, 0.875, 0.1311], ["Si", 0.9954, 0.0009, 0.0861], ["Si", 0.2503, 0.249, 0.0868], ["Si", 0.9994, 0.4996, 0.0868], ["Si", 0.249, 0.7479, 0.0886], ["Si", 0.5028, 0.9982, 0.0871], ["Si", 0.7447, 0.2532, 0.0843], ["Si", 0.5026, 0.4945, 0.0868], ["Si", 0.7507, 0.7515, 0.0857], ["Si", 0.1288, 0.377, 0.0425], ["Si", 0.3705, 0.1174, 0.0441], ["Si", 0.1163, 0.8654, 0.0452], ["Si", 0.3777, 0.6223, 0.0465], ["Si", 0.6072, 0.3686, 0.0361], ["Si", 0.8718, 0.1261, 0.0404], ["Si", 0.63, 0.8785, 0.041], ["Si", 0.8702, 0.6205, 0.041], ["Si", 0.9837, 0.2727, 0.9997], ["Si", 0.2664, 0.9623, 0.0058], ["Si", 0.0236, 0.717, 0.9996], ["Si", 0.2397, 0.5227, 0.0007], ["Si", 0.4915, 0.2152, 0.9911], ["Si", 0.7228, 0.0309, 0.9951], ["Si", 0.4832, 0.7612, 0.0035], ["Si", 0.7594, 0.4797, 0.9966], ["O", 0.3748, 0.7535, 0.5678], ["O", 0.2112, 0.3403, 0.4846], ["O", 0.8323, 0.6538, 0.5762], ["N", 0.3691, 0.858, 0.9884], ["O", 0.6033, 0.2209, 0.5612], ["N", 0.7997, 0.7838, 0.4886], ["Sc", 0.7312, 0.7818, 0.6091], ["O", 0.8018, 0.1676, 0.6225], ["O", 0.7048, 0.7358, 0.7478], ["O", 0.4927, 0.9616, 0.9036], ["O", 0.7354, 0.9114, 0.8114], ["Sc", 0.5899, 0.4104, 0.8283], ["O", 0.2577, 0.8986, 0.6336], ["O", 0.8208, 0.9323, 0.6271], ["O", 0.7445, 0.4227, 0.545], ["O", 0.2559, 0.2121, 0.5826], ["O", 0.433, 0.4898, 0.8045], ["O", 0.5979, 0.0867, 0.8442], ["Sc", 0.1944, 0.8005, 0.5818], ["Sc", 0.7692, 0.9789, 0.4871], ["O", 0.1173, 0.6911, 0.6319], ["Sc", 0.2044, 0.1723, 0.6773], ["O", 0.5253, 0.7043, 0.9555], ["O", 0.0408, 0.0964, 0.6416], ["N", 0.6378, 0.6203, 0.4612], ["N", 0.1685, 0.8985, 0.7966], ["O", 0.7408, 0.2182, 0.8927], ["N", 0.4767, 0.8379, 0.7909], ["O", 0.8683, 0.3705, 0.9867], ["Sc", 0.0453, 0.354, 0.7293], ["Sc", 0.1119, 0.8407, 0.6764], ["O", 0.9587, 0.815, 0.8672], ["Sc", 0.4534, 0.5925, 0.5996], ["O", 0.9703, 0.2152, 0.5619], ["Sc", 0.5375, 0.6407, 0.7843], ["Sc", 0.0952, 0.7055, 0.8919], ["O", 0.187, 0.641, 0.8282], ["Sc", 0.0036, 0.7829, 0.5012], ["O", 0.7602, 0.6627, 0.6628], ["O", 0.9948, 0.9532, 0.7134], ["Sc", 0.4343, 0.2205, 0.5964], ["Sc", 0.446, 0.8869, 0.6307], ["O", 0.9018, 0.2375, 0.6986], ["O", 0.7911, 0.9715, 0.9526], ["Sc", 0.3058, 0.789, 0.8314], ["O", 0.5846, 0.6046, 0.552], ["Sc", 0.4775, 0.4222, 0.6846], ["N", 0.3793, 0.266, 0.6585], ["Sc", 0.5536, 0.4105, 0.5345], ["O", 0.0137, 0.6852, 0.708], ["Sc", 0.1429, 0.5374, 0.5065], ["O", 0.4169, 0.41, 0.5763], ["Sc", 0.7917, 0.2413, 0.5391], ["O", 0.5822, 0.4781, 0.6375], ["Sc", 0.7744, 0.1363, 0.8342], ["O", 0.5791, 0.9665, 0.4885], ["Sc", 0.0646, 0.2655, 0.8487], ["O", 0.1169, 0.1393, 0.4559], ["O", 0.7105, 0.7663, 0.8829], ["O", 0.9275, 0.3917, 0.8681], ["O", 0.74, 0.2993, 0.8005], ["N", 0.9645, 0.5644, 0.4873], ["Sc", 0.565, 0.1304, 0.9099], ["O", 0.6027, 0.8858, 0.575], ["Sc", 0.8697, 0.057, 0.6792], ["O", 0.5365, 0.4461, 0.888], ["Sc", 0.0911, 0.9675, 0.8552], ["Sc", 0.3586, 0.8927, 0.7373], ["O", 0.3293, 0.0621, 0.7116], ["O", 0.9621, 0.9603, 0.4738], ["O", 0.9783, 0.7469, 0.9495], ["Sc", 0.7761, 0.5986, 0.5132], ["Sc", 0.7395, 0.5111, 0.6086], ["O", 0.7366, 0.5094, 0.9444], ["Sc", 0.8749, 0.4593, 0.8064], ["O", 0.1981, 0.0196, 0.9636], ["O", 0.9287, 0.6434, 0.7896], ["N", 0.2174, 0.8312, 0.8881], ["O", 0.1767, 0.7093, 0.4743], ["Sc", 0.748, 0.2684, 0.7343], ["O", 0.5777, 0.2877, 0.7143], ["Sc", 0.8513, 0.6261, 0.7218], ["Sc", 0.0149, 0.573, 0.5944], ["Sc", 0.6437, 0.9148, 0.7521], ["O", 0.3361, 0.5342, 0.65], ["O", 0.8723, 0.3687, 0.4499], ["O", 0.7244, 0.0744, 0.7258], ["Sc", 0.8016, 0.7415, 0.8225], ["O", 0.057, 0.9071, 0.5564], ["Sc", 0.8432, 0.8345, 0.9196], ["Sc", 0.4877, 0.1309, 0.6902], ["O", 0.1764, 0.5194, 0.7467], ["Sc", 0.1941, 0.5912, 0.6879], ["O", 0.7502, 0.185, 0.4777], ["O", 0.5443, 0.7277, 0.6309], ["Sc", 0.5965, 0.6226, 0.9016], ["N", 0.3909, 0.8443, 0.4678], ["O", 0.7997, 0.0442, 0.5453], ["O", 0.859, 0.4448, 0.7398], ["Sc", 0.3867, 0.8293, 0.9235], ["O", 0.8965, 0.4496, 0.6251], ["N", 0.4102, 0.2333, 0.9413], ["Sc", 0.2082, 0.1728, 0.9364], ["O", 0.0913, 0.6761, 0.5477], ["O", 0.0315, 0.249, 0.9499], ["O", 0.4791, 0.4363, 0.4791], ["Sc", 0.961, 0.2803, 0.634], ["Sc", 0.2387, 0.4717, 0.8074], ["O", 0.5119, 0.5739, 0.7247], ["O", 0.1626, 0.1248, 0.879], ["Sc", 0.5144, 0.792, 0.5238], ["Sc", 0.5923, 0.705, 0.6912], ["O", 0.2354, 0.369, 0.8627], ["Sc", 0.5731, 0.8987, 0.8489], ["O", 0.4607, 0.7266, 0.8705], ["N", 0.1285, 0.4391, 0.5668], ["N", 0.5211, 0.8896, 0.6979], ["Sc", 0.9559, 0.0331, 0.5853], ["O", 0.2965, 0.4831, 0.9546], ["O", 0.1331, 0.6213, 0.9848], ["N", 0.9707, 0.1029, 0.8217], ["O", 0.5091, 0.067, 0.6275], ["N", 0.1215, 0.3581, 0.6665], ["Sc", 0.6727, 0.0591, 0.5938], ["Sc", 0.3704, 0.3942, 0.9077], ["Sc", 0.063, 0.0425, 0.7652], ["Sc", 0.1373, 0.2686, 0.5398], ["N", 0.6141, 0.1273, 0.9755], ["O", 0.055, 0.3783, 0.7974], ["N", 0.2356, 0.7622, 0.717], ["Sc", 0.1067, 0.7131, 0.7675], ["Sc", 0.836, 0.3485, 0.9193], ["O", 0.1317, 0.1934, 0.737], ["Sc", 0.2496, 0.3894, 0.6175], ["N", 0.6895, 0.5666, 0.8224]]}, "definitions": "The barrier for holes is the channel's valence edge less the insulator's, and that for electrons is the insulator's conduction edge less the channel's. By our own rule, the glass's valence edge passes over one filled level for every 20 anions, which in oxides usually puts it 0.2 to 0.7 eV under the highest, and with nitrogen can put it further. Its conduction edge passes over up to as many empty levels that are spread over fewer than ten atoms.", "run_times": ["r²SCAN and HSE06 on the channel's crystal in our DFT code (8 atoms): 26 s on 16 vCPUs (Intel Xeon).", "melt, quench and vibrations of the glass with PET-MAD, 6 runs (111 atoms): 2,150 to 3,052 s each on 4 vCPUs (AMD EPYC).", "r²SCAN relaxation of the glass in our DFT code, 6 runs (111 atoms): 110 to 564 s each on 16 vCPUs (AMD EPYC).", "levels of the glass in our DFT code, once with HSE06 and twice with dielectric-dependent PBE0, 6 runs (111 atoms): 247 to 531 s each on 16 vCPUs (AMD EPYC).", "melt and quench of the insulator on the channel with PET-MAD, 10 runs (223 atoms): 860 to 1,431 s each on 16 vCPUs (AMD EPYC, Intel Xeon).", "r²SCAN relaxation of the stack in our DFT code, 10 runs (223 atoms): 132 to 344 s each on 16 vCPUs (Intel Xeon)."]}